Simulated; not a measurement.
{"material": "Ti₂AlN on 3C-SiC(110)", "family": "contacts to silicon carbide", "design": {"semiconductor": "3C-SiC", "face": "(110)", "contact": "Ti2AlN"}, "name": "Ti₂AlN on 3C-SiC(110)", "semiconductor": "3C-SiC", "semiconductor_face": "(110)", "contact": "Ti2AlN", "contact_structure": "MAX phase", "contact_space_group": "P6_3/mmc", "spin": "none, so any magnetic order is left out", "terminating_element": null, "segregated_element": null, "method": "Periodic cells of alternating semiconductor and contact, each with two interfaces and its own orientation of the contact, which takes the strain. The learned potential PET-MAD chose each cell's endings and arrangement. Our DFT code then relaxed all but the semiconductor's middle in r²SCAN (PAW, 480 eV). A barrier joins r²SCAN's Fermi level to the bulk's HSE06 band edges through the electrostatic potential in that middle, with spin–orbit coupling in the valence edge. It and the interface energy are means of the cell's two interfaces. The interface energy is against the bulk semiconductor and the strained contact, whose strain energy is the learned potential's, at the chemical potentials given, and against the pure element for any added atoms. A relaxation has settled once its forces are under 0.12 eV/Å and the next step promises under 0.03 eV, or once they are under 0.35 eV/Å and two steps have gained under 0.03 eV.", "check_against_measurements": {"summary": "This method failed its comparison with measurements on such contacts. Against 8 published barriers of cleanly laid or reacted contacts on bare 6H-SiC, it was 0.39 eV off (root mean square), and 0.18 eV too high on average. Seven more, on oxygen-covered 3C-SiC, were 0.71 eV too low. Over all 15, the difference between two contacts was 0.51 eV off, which is worse than the 0.41 eV of predicting none, and had the right sign in only 12 of 23 pairs that differ by 0.2 eV or more. Most compounds, and interface energies, are unchecked. The calculated gaps are 0.11 to 0.14 eV under the measured ones in Hara's thesis (Kyoto University). So these values are this method's, and aren't known to be a real contact's.", "properties": {}}, "notes": ["with one cell, the barrier is that of the arrangement found, and another search could give a different one", "every interface is clean and at 0 K; the search lets the outer 3 to 4 Å of each crystal mix, which for a reactive metal can take up most or all of the contact, as that may be only 11 Å thick", "the search is short and can miss the lowest arrangement, and the barriers have no image lowering or band bending", "the k-mesh is shifted to leave out the zone's centre, so states at a band's very edge aren't sampled; a negative barrier means that the Fermi level lies in the band, and its size is rough", "VASP supplied the band edges' small steps from the k-mesh to the true extrema, and the spin–orbit shift"], "electron_barrier_eV": 0.52, "hole_barrier_eV": 1.71, "hse06_band_gap_eV": 2.22, "interface_energy_J_per_m2": 0.67, "values_are": "means over the cells", "cells_without_a_result": 0, "barrier_standard_error_eV": 0.27, "barrier_standard_error_is": "from the 0.27 eV by which such a contact's cells usually scatter", "chemical_potentials_against_the_elements_eV": {"Si": -0.36, "C": -0.36, "Ti": -0.86, "Al": -1.73, "N": -1.73}, "cells": [{"contact_face": "(0001)", "contact_strains_percent": [5.5, -5.5], "area_angstrom2": 53.6, "formula": "C56Al21N28Si56Ti56", "electron_barrier_eV": 0.52, "hole_barrier_eV": 1.71, "interface_energy_J_per_m2": 0.67, "k_mesh": [6, 4, 1], "largest_force_eV_per_angstrom": 0.091, "relaxation_settled": true, "thickest_mixed_layer_angstrom": 0.0, "contact_atoms": 105, "contact_atoms_over_3.6_angstrom_from_the_semiconductors": 77, "structure_from_the_learned_potential": {"lattice_angstrom": [[3.079, 4.354, 0.0], [-9.236, 4.354, 0.0], [2.412, -0.292, 46.766]], "species": ["Ti", "Ti", "Ti", "Ti", "Ti", "Ti", "Ti", "N", "N", "N", "N", "N", "N", "N", "Ti", "Ti", "Ti", "Ti", "Ti", "Ti", "Ti", "C", "C", "C", "Si", "Si", "Si", "Si", "C", "Si", "Si", "Si", "C", "C", "C", "Si", "C", "C", "C", "C", "Si", "C", "Si", "Si", "Si", "Si", "C", "Si", "C", "Si", "C", "Si", "C", "Si", "C", "Si", "C", "Si", "C", "Si", "C", "Si", "C", "Si", "C", "Si", "C", "Si", "C", "Si", "C", "Si", "C", "Si", "C", "Si", "C", "Si", "C", "Si", "C", "Si", "C", "Si", "C", "Si", "C", "Si", "C", "Si", "C", "Si", "C", "Si", "C", "Si", "C", "Si", "C", "Si", "C", "Si", "C", "Si", "C", "Si", "C", "Si", "C", "Si", "Si", "Si", "C", "Si", "C", "C", "C", "C", "Si", "C", "C", "C", "Si", "Si", "Si", "C", "Si", "Si", "Si", "Si", "C", "C", "C", "Ti", "Ti", "Ti", "Ti", "Ti", "Ti", "Ti", "N", "N", "N", "N", "N", "N", "N", "Ti", "Ti", "Ti", "Ti", "Ti", "Ti", "Ti", "Al", "Al", "Al", "Al", "Al", "Al", "Al", "Ti", "Ti", "Ti", "Ti", "Ti", "Ti", "Ti", "N", "N", "N", "N", "N", "N", "N", "Ti", "Ti", "Ti", "Ti", "Ti", "Ti", "Ti", "Al", "Al", "Al", "Al", "Al", "Al", "Al", "Ti", "Ti", "Ti", "Ti", "Ti", "Ti", "Ti", "N", "N", "N", "N", "N", "N", "N", "Ti", "Ti", "Ti", "Ti", "Ti", "Ti", "Ti", "Al", "Al", "Al", "Al", "Al", "Al", "Al"], "cartesian_positions_angstrom": [[-1.404, 1.047, -14.379], [-0.984, 4.118, -14.368], [-5.357, 7.822, -14.36], [-5.821, 4.717, -14.347], [1.251, 2.247, -14.349], [-3.186, 5.952, -14.336], [-3.62, 2.851, -14.323], [2.295, 3.716, -13.248], [-2.612, 4.303, -13.209], [-0.392, 2.515, -13.193], [-4.83, 6.156, -13.183], [-7.415, 4.93, -13.177], [0.046, 5.587, -13.165], [-5.273, 3.02, -13.157], [0.704, 3.982, -12.15], [0.191, 0.873, -12.093], [-4.304, 4.486, -12.03], [-3.852, 7.597, -12.018], [-1.601, 5.69, -11.958], [-1.971, 2.678, -11.939], [-6.414, 6.38, -11.892], [-1.525, 1.053, -10.238], [-7.694, 5.355, -10.136], [-4.616, 5.581, -10.102], [-6.065, 4.376, -9.944], [-6.183, 8.573, -9.943], [-0.122, 4.403, -9.921], [-3.022, 4.448, -9.91], [-1.545, 5.558, -9.887], [-1.556, 2.136, -8.578], [-7.724, 6.462, -8.545], [-4.585, 6.545, -8.498], [-0.014, 3.213, -8.486], [-3.059, 3.28, -8.446], [-6.179, 7.55, -8.434], [-4.606, 2.23, -8.41], [-6.138, 3.297, -8.414], [-1.551, 1.071, -6.988], [-7.714, 5.432, -6.954], [-4.6, 5.457, -6.943], [-0.007, 4.33, -6.934], [-1.522, 5.451, -6.902], [-0.016, -0.015, -6.922], [-3.056, 4.369, -6.906], [-6.152, 4.38, -6.902], [-4.61, 6.537, -5.388], [-6.151, 3.274, -5.381], [-1.532, 6.535, -5.372], [-3.073, 3.266, -5.386], [-7.703, 6.524, -5.397], [-6.162, 7.614, -5.388], [-1.544, 2.167, -5.41], [-0.003, 3.256, -5.394], [-6.157, 4.354, -3.848], [-4.618, 5.442, -3.848], [-3.079, 4.354, -3.848], [-1.539, 5.442, -3.848], [-9.236, 4.354, -3.848], [-7.696, 5.442, -3.848], [0.0, 4.354, -3.848], [-1.539, 1.088, -3.848], [-4.618, 6.531, -2.309], [-6.157, 3.265, -2.309], [-4.618, 2.177, -2.309], [-3.079, 3.265, -2.309], [-7.696, 6.531, -2.309], [-6.157, 7.619, -2.309], [-1.539, 2.177, -2.309], [0.0, 3.265, -2.309], [-6.157, 4.354, -0.77], [-4.618, 5.442, -0.77], [-3.079, 4.354, -0.77], [-1.539, 5.442, -0.77], [-6.157, 8.708, -0.77], [-7.696, 5.442, -0.77], [0.0, 4.354, -0.77], [-1.539, 1.088, -0.77], [-4.618, 6.531, 0.77], [-6.157, 3.265, 0.77], [-4.618, 2.177, 0.77], [-3.079, 3.265, 0.77], [-7.696, 6.531, 0.77], [-6.157, 7.619, 0.77], [-1.539, 2.177, 0.77], [0.0, 3.265, 0.77], [-6.157, 4.354, 2.309], [-4.618, 5.442, 2.309], [-3.079, 4.354, 2.309], [-1.539, 5.442, 2.309], [-9.236, 4.354, 2.309], [-7.696, 5.442, 2.309], [0.0, 4.354, 2.309], [-1.539, 1.088, 2.309], [-4.618, 6.531, 3.848], [-6.157, 3.265, 3.848], [-4.618, 2.177, 3.848], [-3.079, 3.265, 3.848], [-7.696, 6.531, 3.848], [-6.157, 7.619, 3.848], [-1.539, 2.177, 3.848], [0.0, 3.265, 3.848], [-6.162, 4.342, 5.412], [-4.621, 5.431, 5.393], [-3.086, 4.345, 5.398], [-1.546, 5.436, 5.387], [-9.229, 4.357, 5.373], [-7.691, 5.442, 5.384], [0.006, 4.36, 5.389], [-1.534, 1.096, 5.38], [-1.533, 2.201, 6.902], [1.562, 2.19, 6.906], [-4.634, 2.159, 6.923], [-6.14, 7.625, 6.901], [-4.625, 6.503, 6.936], [0.018, 3.277, 6.942], [-3.097, 3.25, 6.954], [-6.17, 3.245, 6.989], [-1.519, 1.118, 8.414], [0.011, 0.05, 8.408], [-1.563, 5.37, 8.433], [-7.677, 5.455, 8.445], [-4.631, 5.386, 8.486], [0.033, 4.367, 8.497], [-3.106, 4.279, 8.545], [-6.174, 4.311, 8.579], [-6.161, 7.733, 9.886], [1.597, 2.268, 9.908], [-4.739, 6.576, 9.92], [-1.568, 6.386, 9.948], [-1.443, 2.198, 9.942], [0.004, 3.406, 10.103], [-3.075, 3.173, 10.14], [-6.142, 3.232, 10.241], [-1.791, 4.217, 11.892], [-6.584, 4.866, 11.934], [-6.218, 7.884, 11.956], [0.768, 5.436, 12.015], [0.315, 2.321, 12.026], [-4.421, 3.062, 12.091], [-3.908, 6.173, 12.147], [-0.654, 0.859, 13.155], [-4.572, 7.778, 13.162], [-2.795, 2.766, 13.179], [-0.209, 3.994, 13.181], [-5.008, 4.705, 13.19], [-7.228, 6.496, 13.204], [-2.32, 5.906, 13.246], [-8.235, 5.044, 14.321], [1.434, 3.791, 14.335], [-3.366, 4.439, 14.35], [-1.2, 2.556, 14.349], [-0.737, 5.661, 14.364], [-5.598, 6.31, 14.366], [-6.02, 3.238, 14.378], [-4.364, 2.994, 16.592], [-1.729, 4.222, 16.588], [-6.582, 4.861, 16.588], [-3.931, 6.101, 16.593], [0.46, 2.358, 16.586], [-6.139, 7.967, 16.585], [-2.17, 1.11, 16.591], [-3.392, 4.438, 18.826], [-0.754, 5.681, 18.826], [-5.593, 6.304, 18.824], [-6.032, 3.195, 18.823], [1.442, 3.813, 18.827], [-8.234, 5.058, 18.827], [-1.195, 2.569, 18.826], [-5.019, 4.647, 19.985], [-2.381, 5.891, 19.986], [-7.219, 6.511, 19.986], [-4.58, 7.756, 19.985], [-0.182, 4.023, 19.987], [-0.623, 0.913, 19.988], [-2.821, 2.78, 19.987], [-4.447, 2.988, 21.148], [-1.808, 4.231, 21.148], [-6.645, 4.853, 21.148], [-4.007, 6.098, 21.147], [0.391, 2.365, 21.149], [-6.206, 7.962, 21.148], [-2.248, 1.121, 21.149], [-3.464, 4.441, 23.381], [-0.825, 5.684, 23.382], [-5.662, 6.307, 23.382], [-6.102, 3.197, 23.381], [1.375, 3.818, 23.382], [-8.3, 5.062, 23.382], [-1.264, 2.574, 23.382], [-4.447, 2.981, 25.617], [-1.808, 4.225, 25.617], [-6.646, 4.848, 25.619], [-4.007, 6.092, 25.618], [0.392, 2.36, 25.618], [-6.205, 7.958, 25.619], [-2.248, 1.115, 25.618], [-5.02, 4.643, 26.777], [-2.382, 5.886, 26.777], [-7.219, 6.51, 26.778], [-4.58, 7.754, 26.778], [-0.183, 4.02, 26.777], [-0.622, 0.912, 26.778], [-2.822, 2.776, 26.776], [-3.394, 4.434, 27.94], [-0.756, 5.678, 27.94], [-5.59, 6.303, 27.94], [-6.031, 3.192, 27.941], [1.444, 3.816, 27.943], [-8.23, 5.06, 27.943], [-1.196, 2.57, 27.94], [-4.374, 2.977, 30.174], [-1.744, 4.224, 30.178], [-6.566, 4.861, 30.172], [-3.932, 6.09, 30.177], [0.45, 2.375, 30.174], [-6.135, 7.969, 30.17], [-2.185, 1.127, 30.178]]}, "structure_relaxed_in_r2scan": {"lattice_angstrom": [[3.079, 4.354, 0.0], [-9.236, 4.354, 0.0], [2.395, -0.293, 46.806]], "species": ["Ti", "Ti", "Ti", "Ti", "Ti", "Ti", "Ti", "N", "N", "N", "N", "N", "N", "N", "Ti", "Ti", "Ti", "Ti", "Ti", "Ti", "Ti", "C", "C", "C", "Si", "Si", "Si", "Si", "C", "Si", "Si", "Si", "C", "C", "C", "Si", "C", "C", "C", "C", "Si", "C", "Si", "Si", "Si", "Si", "C", "Si", "C", "Si", "C", "Si", "C", "Si", "C", "Si", "C", "Si", "C", "Si", "C", "Si", "C", "Si", "C", "Si", "C", "Si", "C", "Si", "C", "Si", "C", "Si", "C", "Si", "C", "Si", "C", "Si", "C", "Si", "C", "Si", "C", "Si", "C", "Si", "C", "Si", "C", "Si", "C", "Si", "C", "Si", "C", "Si", "C", "Si", "C", "Si", "C", "Si", "C", "Si", "C", "Si", "C", "Si", "Si", "Si", "C", "Si", "C", "C", "C", "C", "Si", "C", "C", "C", "Si", "Si", "Si", "C", "Si", "Si", "Si", "Si", "C", "C", "C", "Ti", "Ti", "Ti", "Ti", "Ti", "Ti", "Ti", "N", "N", "N", "N", "N", "N", "N", "Ti", "Ti", "Ti", "Ti", "Ti", "Ti", "Ti", "Al", "Al", "Al", "Al", "Al", "Al", "Al", "Ti", "Ti", "Ti", "Ti", "Ti", "Ti", "Ti", "N", "N", "N", "N", "N", "N", "N", "Ti", "Ti", "Ti", "Ti", "Ti", "Ti", "Ti", "Al", "Al", "Al", "Al", "Al", "Al", "Al", "Ti", "Ti", "Ti", "Ti", "Ti", "Ti", "Ti", "N", "N", "N", "N", "N", "N", "N", "Ti", "Ti", "Ti", "Ti", "Ti", "Ti", "Ti", "Al", "Al", "Al", "Al", "Al", "Al", "Al"], "cartesian_positions_angstrom": [[-1.391, 1.036, -14.402], [-0.966, 4.117, -14.357], [-5.35, 7.826, -14.379], [-5.816, 4.726, -14.372], [1.254, 2.236, -14.366], [-3.174, 5.955, -14.342], [-3.608, 2.856, -14.306], [2.31, 3.708, -13.252], [-2.605, 4.321, -13.201], [-0.382, 2.502, -13.2], [-4.837, 6.144, -13.206], [-7.42, 4.92, -13.199], [0.056, 5.579, -13.169], [-5.275, 3.024, -13.176], [0.705, 3.965, -12.151], [0.18, 0.873, -12.076], [-4.323, 4.492, -12.03], [-3.858, 7.59, -12.061], [-1.602, 5.712, -11.955], [-1.973, 2.666, -11.96], [-6.435, 6.36, -11.915], [-1.549, 1.047, -10.228], [-7.695, 5.417, -10.108], [-4.598, 5.55, -10.095], [-6.088, 4.381, -9.968], [-6.147, 8.59, -9.947], [-0.134, 4.382, -9.916], [-3.022, 4.417, -9.913], [-1.554, 5.53, -9.864], [-1.561, 2.131, -8.573], [-7.722, 6.488, -8.535], [-4.581, 6.546, -8.507], [-0.022, 3.217, -8.466], [-3.065, 3.271, -8.43], [-6.169, 7.563, -8.434], [-4.614, 2.233, -8.411], [-6.141, 3.304, -8.422], [-1.551, 1.067, -6.979], [-7.711, 5.438, -6.946], [-4.6, 5.457, -6.944], [-0.015, 4.334, -6.929], [-1.53, 5.454, -6.898], [-0.009, -0.011, -6.923], [-3.059, 4.365, -6.906], [-6.154, 4.381, -6.911], [-4.611, 6.538, -5.394], [-6.152, 3.276, -5.38], [-1.534, 6.537, -5.375], [-3.075, 3.266, -5.379], [-7.703, 6.527, -5.398], [-6.161, 7.616, -5.385], [-1.544, 2.168, -5.41], [-0.005, 3.258, -5.387], [-6.157, 4.354, -3.848], [-4.618, 5.442, -3.848], [-3.079, 4.354, -3.848], [-1.539, 5.442, -3.848], [-9.236, 4.354, -3.848], [-7.696, 5.442, -3.848], [0.0, 4.354, -3.848], [-1.539, 1.088, -3.848], [-4.618, 6.531, -2.309], [-6.157, 3.265, -2.309], [-4.618, 2.177, -2.309], [-3.079, 3.265, -2.309], [-7.696, 6.531, -2.309], [-6.157, 7.619, -2.309], [-1.539, 2.177, -2.309], [0.0, 3.265, -2.309], [-6.157, 4.354, -0.77], [-4.618, 5.442, -0.77], [-3.079, 4.354, -0.77], [-1.539, 5.442, -0.77], [-6.157, 8.708, -0.77], [-7.696, 5.442, -0.77], [0.0, 4.354, -0.77], [-1.539, 1.088, -0.77], [-4.618, 6.531, 0.77], [-6.157, 3.265, 0.77], [-4.618, 2.177, 0.77], [-3.079, 3.265, 0.77], [-7.696, 6.531, 0.77], [-6.157, 7.619, 0.77], [-1.539, 2.177, 0.77], [0.0, 3.265, 0.77], [-6.157, 4.354, 2.309], [-4.618, 5.442, 2.309], [-3.079, 4.354, 2.309], [-1.539, 5.442, 2.309], [-9.236, 4.354, 2.309], [-7.696, 5.442, 2.309], [0.0, 4.354, 2.309], [-1.539, 1.088, 2.309], [-4.618, 6.531, 3.848], [-6.157, 3.265, 3.848], [-4.618, 2.177, 3.848], [-3.079, 3.265, 3.848], [-7.696, 6.531, 3.848], [-6.157, 7.619, 3.848], [-1.539, 2.177, 3.848], [0.0, 3.265, 3.848], [-6.163, 4.344, 5.409], [-4.623, 5.434, 5.386], [-3.086, 4.35, 5.397], [-1.544, 5.438, 5.384], [-9.231, 4.36, 5.373], [-7.693, 5.443, 5.378], [0.007, 4.362, 5.393], [-1.534, 1.099, 5.379], [-1.536, 2.205, 6.908], [1.558, 2.189, 6.903], [-4.628, 2.165, 6.921], [-6.148, 7.63, 6.894], [-4.633, 6.511, 6.926], [0.017, 3.28, 6.941], [-3.094, 3.261, 6.944], [-6.17, 3.244, 6.977], [-1.523, 1.127, 8.418], [0.002, 0.056, 8.406], [-1.553, 5.386, 8.431], [-7.684, 5.447, 8.426], [-4.641, 5.392, 8.463], [0.036, 4.37, 8.502], [-3.105, 4.309, 8.532], [-6.181, 4.308, 8.57], [-6.173, 7.706, 9.858], [1.594, 2.239, 9.907], [-4.755, 6.557, 9.912], [-1.533, 6.413, 9.944], [-1.469, 2.206, 9.961], [0.019, 3.375, 10.088], [-3.079, 3.237, 10.104], [-6.17, 3.226, 10.225], [-1.824, 4.193, 11.906], [-6.595, 4.856, 11.951], [-6.225, 7.905, 11.946], [0.753, 5.432, 12.052], [0.29, 2.327, 12.022], [-4.444, 3.066, 12.068], [-3.918, 6.157, 12.145], [-0.664, 0.862, 13.167], [-4.569, 7.772, 13.16], [-2.808, 2.759, 13.191], [-0.225, 3.983, 13.194], [-5.005, 4.693, 13.193], [-7.228, 6.514, 13.19], [-2.314, 5.9, 13.244], [-8.232, 5.048, 14.295], [1.437, 3.793, 14.33], [-3.37, 4.428, 14.356], [-1.205, 2.564, 14.361], [-0.74, 5.663, 14.369], [-5.592, 6.309, 14.346], [-6.016, 3.229, 14.392], [-4.292, 2.985, 16.593], [-1.666, 4.216, 16.593], [-6.518, 4.868, 16.585], [-3.864, 6.081, 16.592], [0.534, 2.349, 16.582], [-6.064, 7.958, 16.581], [-2.102, 1.097, 16.596], [-3.391, 4.434, 18.827], [-0.755, 5.674, 18.825], [-5.593, 6.299, 18.822], [-6.032, 3.19, 18.821], [1.446, 3.806, 18.824], [-8.232, 5.054, 18.824], [-1.194, 2.562, 18.825], [-5.021, 4.645, 19.989], [-2.382, 5.891, 19.99], [-7.22, 6.51, 19.989], [-4.58, 7.756, 19.989], [-0.182, 4.021, 19.99], [-0.623, 0.912, 19.99], [-2.822, 2.778, 19.989], [-4.449, 2.993, 21.157], [-1.81, 4.235, 21.156], [-6.648, 4.859, 21.157], [-4.011, 6.103, 21.157], [0.389, 2.37, 21.16], [-6.209, 7.967, 21.158], [-2.25, 1.126, 21.158], [-3.54, 4.445, 23.392], [-0.9, 5.688, 23.392], [-5.739, 6.31, 23.392], [-6.178, 3.201, 23.392], [1.298, 3.822, 23.393], [-8.376, 5.067, 23.393], [-1.34, 2.579, 23.392], [-4.452, 2.991, 25.625], [-1.812, 4.236, 25.624], [-6.651, 4.858, 25.627], [-4.012, 6.101, 25.628], [0.386, 2.37, 25.627], [-6.211, 7.969, 25.628], [-2.253, 1.126, 25.627], [-5.023, 4.644, 26.795], [-2.385, 5.887, 26.795], [-7.223, 6.511, 26.795], [-4.583, 7.757, 26.794], [-0.186, 4.022, 26.795], [-0.625, 0.914, 26.796], [-2.826, 2.778, 26.794], [-3.396, 4.428, 27.96], [-0.757, 5.672, 27.961], [-5.594, 6.301, 27.959], [-6.036, 3.187, 27.96], [1.44, 3.812, 27.964], [-8.234, 5.056, 27.964], [-1.199, 2.566, 27.961], [-4.311, 2.965, 30.194], [-1.675, 4.216, 30.208], [-6.5, 4.852, 30.198], [-3.874, 6.083, 30.198], [0.51, 2.381, 30.205], [-6.072, 7.948, 30.199], [-2.115, 1.118, 30.209]]}}], "notes_on_the_results": {"notes": ["the chemical potentials given are in the middle of the range that the two crystals allow; the search could add or remove atoms at those, as if from a reservoir, and the interface energy includes what that gained; had the two crystals been their only source, with pure elements left over, the same cells would give about 2.5 J/m², or less if those elements reacted in turn"]}, "run_times": ["structure search with the learned potential PET-MAD (217 atoms): 1,416 s on 16 vCPUs (AMD EPYC).", "r²SCAN relaxation in our DFT code (217 atoms): 284 s on 16 vCPUs (Intel Xeon).", "r²SCAN single point in our DFT code (217 atoms): 2,437 s on 16 vCPUs (Intel Xeon)."]}